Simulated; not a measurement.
{"title": "Selective deposition: binding and first reactions of GeCl₄ [germanium tetrachloride] on amorphous SiO₂ with 4.1 OH per nm²", "notation": "A star marks what is bound to the surface.", "series": [{"series": "Selective deposition: GeCl₄ [germanium tetrachloride] on each surface", "what_changes": "the surface"}, {"series": "Selective deposition: each precursor on amorphous SiO₂ with 4.1 OH per nm²", "what_changes": "the precursor"}], "method": {"slab": "The slab was cut from a glass that the learned potential PET-MAD-S 1.6 quenched from the melt, and that r²SCAN+rVV10 relaxed to zero stress. Its lower part is held, and the cut bonds there are capped with H or OH. That potential chose which silanols to condense, and annealed the top, and r²SCAN+rVV10 then chose among several forms. For this record DFT relaxed all but the 34 held atoms of the slab's 101 (Si₂₉H₁₂O₆₀), in a periodic cell of 12.05 by 12.04 Å at 91° (1.45 nm²) that is 27.5 Å high.", "dft": "Plane-wave PAW DFT, with a cutoff of 540 eV (around which the plane waves fade out), the Γ point alone, Gaussian smearing of 0.01 eV and a dipole correction. Each gas is one molecule in a box, at the same cutoff. Structures were converged on r²SCAN+rVV10's own forces, to 0.03 eV/Å unless a doubt says otherwise, by our optimiser, in which a learned potential only chooses the next point. Each energy is then a single point with a search for lower electronic states, magnetic ones included. The values in HSE06-D3(BJ), optB88-vdW, rev-vdW-DF2 and ωB97M-V are such single points on r²SCAN+rVV10's structures, and not those methods' own minima or saddles.", "search_for_poses": "Poses of the whole molecule were proposed by the learned potential PET-MAD-S 1.6.0 and another learned potential, from 208 starts and by brief heating. DFT relaxed 7 of the lowest. The bound state is the lowest that stayed whole, of those and of the reactions' own starts, and a lower one may exist.", "search_for_reactions": "The sorts of reaction were chosen by rule, from the molecule's groups and the face's sites. Each was searched with the potential PET-MAD (PET-MAD-S 1.6, learned from r²SCAN without spin), with D3(BJ) added, from many docked starts at a few sites of each kind and from the lowest poses, by climbing from half-made bonds and by driving them. A second search with a learned potential proposed further paths. DFT followed the likeliest paths of the likeliest sorts, going by their tops and by how firmly their products are held. A product is its own path's, and a lower one may lie at another site. A saddle has a negative curvature in DFT, and was followed down on both sides. No barrier was searched for between the gas, the bound state and a path's own start, unless its outcome or doubts say so. A lower path, or another reaction altogether, may exist.", "warnings": "The optimiser's points go through the program's interface for dynamics, which can warn of a trajectory's energy whenever the search jumps to an unrelated structure. A real change of electronic state at a given structure shows against its single point, and is then listed as a doubt.", "states": "All of these are r²SCAN+rVV10's, unless a key names another method. An atom's number is its place in the cell, and a bonded neighbour is any atom within about 1.3 times the sum of the covalent radii, which at a saddle can be a mere contact. Energies count from the surface before the step, with any arriving gas far away. An imaginary wavenumber is from DFT's curvature along a direction that the optimiser's model gave, so its size is a lower limit. A slab's gap and edges are those of the whole thin slab at its k-points, surface states and underside included, so they aren't the material's own. Where a molecule has no bound empty level, its LUMO is a state of its box. The dipole is the whole cell's, and is positive where its positive end is on top. Lists of vibrations hold the other atoms still, and so can give a smaller imaginary one. Positions are those of the molecule and the atoms that hold it, with the vacuum along +z."}, "known_errors": ["This method's transition states missed our check against measurements: r²SCAN+rVV10 put 18 of 19, mostly of small molecules on silicon and metals, lower against the gas than experiments do, and was off by 0.38 eV on average (76% of their mean size, or 3.7 decades in a rate at 250 °C), and rev-vdW-DF2 by 0.30 eV (59%). A second check judged r²SCAN+rVV10's mean errors by pass marks that we fixed beforehand. Its measurements are mostly of small molecules, and its desorptions mostly of weakly bound ones, near 200 K. The 55 free-energy barriers to desorption from metals were 22% off, mostly too high, which passes, but is no better than guessing one value for all (rev-vdW-DF2 was 30% off, mostly too low, and misses). Without Au and Ag r²SCAN+rVV10's error is 32%, which would miss. The 31 on bare oxides and graphite were 18% off, which passes (rev-vdW-DF2 was 29% off, and misses). The 20 prefactors of desorption were 1.5 decades off, mostly too high, which only just passes, but is no better than guessing one value for all. The 16 free-energy barriers to a first reaction on metals were 26% off, mostly too low, which misses (rev-vdW-DF2 was 26% off, mostly too low, and misses). The 14 free-energy barriers to a layer's decomposition on metals were 51% off, mostly too high, which misses, and is no better than guessing one value for all (rev-vdW-DF2 was 50% off, and misses). The worst was four times too high, in a perfect layer that left its fragments no free site, and 3 more layers gave no value. The 10 chances that a precursor reacts at a collision were 4.2 decades off, too high in 8, which misses, and is no better than guessing one value for all (rev-vdW-DF2 was 4.0 decades off, too high in 8, and misses). About half of those references are our estimates from the dose that saturates a face, whereas the calculation is for its best site. The 12 chances that H₂ or CH₄ reacts at a collision with a metal were 1.6 decades off, too high in 12, which passes (rev-vdW-DF2 was 1.0 decades off, too high in 10, and passes). The 43 full layers' densities were 27% off, which misses. On metals the outcome was right for 42 of 43 molecules that react on heating, and 18 of 27 that leave whole, which misses. Another 5 of its slowest cases hadn't ended. No rate was checked for a precursor of Mo, Ru or Hf, on a native oxide, or for any precursor on a layer.", "In r²SCAN+rVV10, 39 bound states moved by 0.02 eV on average (1% of the binding), and by 0.2 eV at most. The tops of 34 fastest reactions moved by 0.11 eV (11% of the barrier): four were lower by 0.1 to 0.5 eV, and three were higher, the worst by 0.8 and 1.2 eV. Once a slower reaction's top fell by 0.5 eV, which made it the fastest. Both searches share their potentials and their rules for sites, so they can miss the same path.", "Outside the rates, energies are electronic ones, extrapolated to no smearing, with no zero-point, thermal or entropy terms and no spin–orbit coupling. They hold for this slab and coverage, and the slab's size wasn't varied for this case.", "The face is one ideal slab, without steps, defects or impurities other than any that its description names, and it carries one such molecule in each cell.", "These are calculated steps on ideal slabs, and no forecast of whether or where a film grows, even where the methods agree. A rule that we built on such steps called 22 of 50 published cases of selective deposition rightly (44%), where always saying “no selectivity” gets 25.", "The SiO₂ slab isn't in its lowest form. The values here count from the slab as it was prepared, unless they say otherwise."], "doubts": ["This is one patch of 1.5 nm² of one glass, whose sites differ from each other and from other patches'. It has strained small rings, and hollows about 5 Å deep."], "binding": {"reference": "The binding counts from another form of the surface, 0.02 eV below the prepared one in r²SCAN+rVV10, which was met in this search, so that the surface's own rearrangement isn't taken for binding. “The surface alone” below is that form, whose levels and dipole can differ from the prepared one's.", "value": {"quantity": "adsorption energy, which is negative where it binds. With its sign turned it's the barrier to desorption, if none lies in the way of adsorption", "eV": {"r²SCAN+rVV10": -0.61, "HSE06-D3(BJ)": -0.77, "optB88-vdW": -0.81, "rev-vdW-DF2": -0.56, "ωB97M-V": -0.64}, "agreement": "The slab's 5 methods with dispersion agree on the sign, and span 0.25 eV, or 41% of r²SCAN+rVV10's value."}, "relaxed_poses_above_the_lowest_in_r²SCAN+rVV10_eV": "0.00, 0.01, 0.01, 0.02, 0.02, 0.13, 0.13. These are the relaxations' own energies, before any search for a lower magnetic state.", "held_by": "1 hydrogen bond between its Cl and the face's H", "shortest_distances_Å": {"its Cl to the face's H": 2.28}, "states": {"the surface alone": {"bonded_neighbours_Å": {"H93": "O92 0.96", "H99": "O98 0.96"}, "bader_charges_e": {"H93": 0.61, "H99": 0.63}, "gap_eV": {"r²SCAN+rVV10": 6.19, "HSE06-D3(BJ)": 7.32}, "band_edges_from_the_vacuum_eV": {"r²SCAN+rVV10": {"highest_filled": -7.93, "lowest_empty": -1.73}, "HSE06-D3(BJ)": {"highest_filled": -8.87, "lowest_empty": -1.55}}, "dipole_e_Å": -0.34}, "the free molecule": {"bonded_neighbours_Å": {"Ge102": "Cl106 2.11, Cl103 2.11, Cl105 2.11, Cl104 2.11", "Cl105": "Ge102 2.11", "Cl106": "Ge102 2.11"}, "bader_charges_e": {"Ge102": 1.98, "Cl105": -0.49, "Cl106": -0.49}, "homo_lumo_gap_eV": {"r²SCAN+rVV10": 5.29, "HSE06-D3(BJ)": 6.33}}, "the bound molecule": {"bonded_neighbours_Å": {"H93": "O92 0.96", "H99": "O98 0.97", "Ge102": "Cl104 2.10, Cl103 2.11, Cl106 2.11, Cl105 2.15", "Cl105": "Ge102 2.15", "Cl106": "Ge102 2.11"}, "bader_charges_e": {"H93": 0.61, "H99": 0.63, "Ge102": 1.97, "Cl105": -0.51, "Cl106": -0.48, "sum over the atoms from the gas": 0.04}, "gap_eV": {"r²SCAN+rVV10": 4.49, "HSE06-D3(BJ)": 5.84}, "dipole_e_Å": -0.43}}, "vibrations": {"method": "r²SCAN+rVV10, harmonic, with imaginary wavenumbers written as negative", "moving_atoms": "Cl4Ge", "zero_point_energy_less_the_reactants_eV": 0.02, "wavenumbers_per_cm": [461, 451, 425, 382, 177, 168, 166, 135, 127, 67, 47, 40, 32, 25, 20]}, "positions_Å": "O92 -0.74 0.75 15.76; H93 -0.69 1.56 16.27; O98 7.31 2.80 16.15; H99 6.48 2.79 16.65; Ge102 3.34 4.04 16.14; Cl103 4.62 4.53 14.54; Cl104 2.38 5.76 16.90; Cl105 4.51 3.19 17.72; Cl106 1.93 2.58 15.54"}, "reactions": [{"sort": "exchange of its Cl with the face's O–H", "equation": "O–H* + GeCl₄ → O–GeCl₃* + HCl", "reacting_bonds": {"where_the_path's_search_began": "at an OH bonded to one Si, whose proton is passed on by an OH bonded to one Si", "bonds_to_form": ["H97–Cl104", "Ge102–O98", "H99–O96"], "bonds_to_break": ["O96–H97", "Ge102–Cl104", "O98–H99"]}, "outcome": "One saddle was found on the path. At the path's start the molecule had already made a five-fold adduct with the face. Driven back in DFT, that met no clear barrier.", "clusters": "A value “on a cluster” is the slab's in ωB97M-V, plus the named method's less ωB97M-V's on H8Cl4GeO2Si2, which is cut from each structure around the reacting atoms, with H on its 6 cut bonds. A gas is its own cluster. Those runs are the DFT code's, all-electron and scalar-relativistic, with the functionals in x2c-TZVPPall with added diffuse functions, and with no counterpoise correction. CCSD(T) is on restricted Hartree–Fock orbitals, with a frozen core and frozen natural orbitals, in x2c-TZVPPall, and MP2 adds the step to x2c-QZVPPall with diffuse functions, without extrapolating. Whatever the cluster leaves out, such as most of a molecule's binding by dispersion, stays the hybrid's. As a test of the cut, the change from r²SCAN+rVV10 to ωB97M-V in the reaction energy differs by 0.04 eV between cluster and slab, or 29% of that value.", "reference": "Its energies count from the prepared surface, unlike the binding's. A barrier from the bound molecule, and the rates, take each state from its own form of the surface, and the plain difference of the two states' energies is 0.02 eV larger.", "values": [{"quantity": "barrier, from the bound molecule to the highest saddle", "eV": {"r²SCAN+rVV10": 0.99, "HSE06-D3(BJ)": 1.19, "optB88-vdW": 1.16, "rev-vdW-DF2": 1.03, "ωB97M-V": 1.14}, "agreement": "The slab's 5 methods with dispersion span 0.20 eV, or 20% of r²SCAN+rVV10's value."}, {"quantity": "energy of the highest saddle, from the reactants apart", "eV": {"r²SCAN+rVV10": 0.38, "CCSD(T) on a cluster": 0.61, "HSE06-D3(BJ)": 0.41, "optB88-vdW": 0.35, "rev-vdW-DF2": 0.47, "ωB97M-V": 0.5}, "agreement": "The slab's 5 methods with dispersion agree on the sign, and span 0.15 eV, or 39% of r²SCAN+rVV10's value."}, {"quantity": "reaction energy with all the products on the surface, from the reactants apart", "eV": {"r²SCAN+rVV10": -0.23, "CCSD(T) on a cluster": -0.27, "HSE06-D3(BJ)": -0.25, "optB88-vdW": -0.28, "rev-vdW-DF2": -0.11, "ωB97M-V": -0.22}, "agreement": "The slab's 5 methods with dispersion agree on the sign, and span 0.17 eV, or 74% of r²SCAN+rVV10's value."}, {"quantity": "reaction energy with the by-product in the gas, from the reactants apart", "eV": {"r²SCAN+rVV10": 0.15, "CCSD(T) on a cluster": 0.03, "HSE06-D3(BJ)": 0.11, "optB88-vdW": 0.1, "rev-vdW-DF2": 0.21, "ωB97M-V": 0.09}, "agreement": "The slab's 5 methods with dispersion agree on the sign, and span 0.12 eV, or 80% of r²SCAN+rVV10's value."}, {"quantity": "desorption energy of the by-product, which includes the surface's relaxation afterwards, with no barrier searched for", "eV": {"r²SCAN+rVV10": 0.38, "CCSD(T) on a cluster": 0.29, "HSE06-D3(BJ)": 0.36, "optB88-vdW": 0.38, "rev-vdW-DF2": 0.32, "ωB97M-V": 0.32}, "agreement": "The slab's 5 methods with dispersion agree on the sign, and span 0.06 eV, or 16% of r²SCAN+rVV10's value."}], "states": [{"state": "the path's start", "is": "a minimum", "energy_eV": 0.31, "lengths_Å": {"H97–Cl104": 2.51, "Ge102–O98": 2.0, "H99–O96": 1.44, "O96–H97": 0.98, "Ge102–Cl104": 2.35, "O98–H99": 1.04}, "bonded_neighbours_Å": {"O96": "H97 0.98, Si72 1.64", "H97": "O96 0.98", "O98": "H99 1.04, Si74 1.66, Ge102 2.00", "H99": "O98 1.04", "Ge102": "O98 2.00, Cl105 2.14, Cl103 2.15, Cl106 2.19, Cl104 2.35", "Cl104": "Ge102 2.35"}, "bader_charges_e": {"O96": -1.46, "H97": 0.65, "O98": -1.46, "H99": 0.68, "Ge102": 2.04, "Cl104": -0.61, "sum over the atoms from the gas": -0.1}, "gap_eV": {"r²SCAN+rVV10": 3.82, "HSE06-D3(BJ)": 4.84}, "dipole_e_Å": -1.02}, {"state": "the saddle", "is": "a saddle", "energy_eV": 0.38, "lengths_Å": {"H97–Cl104": 2.06, "Ge102–O98": 1.89, "H99–O96": 1.28, "O96–H97": 0.99, "Ge102–Cl104": 2.64, "O98–H99": 1.12}, "angles_deg": {"O96–H97–Cl104": 146, "Ge102–Cl104–H97": 89, "Cl104–Ge102–O98": 80, "H99–O98–Ge102": 114, "H97–O96–H99": 96, "O98–H99–O96": 167}, "imaginary_wavenumber_per_cm": 81, "bonded_neighbours_Å": {"O96": "H97 0.99, Si72 1.65", "H97": "O96 0.99", "O98": "H99 1.12, Si74 1.66, Ge102 1.89", "H99": "O98 1.12", "Ge102": "O98 1.89, Cl105 2.12, Cl103 2.13, Cl106 2.16, Cl104 2.64", "Cl104": "Ge102 2.64"}, "bader_charges_e": {"O96": -1.45, "H97": 0.64, "O98": -1.45, "H99": 0.68, "Ge102": 2.06, "Cl104": -0.68}, "gap_eV": {"r²SCAN+rVV10": 3.92, "HSE06-D3(BJ)": 4.91}, "dipole_e_Å": -0.9}, {"state": "the path's end", "is": "a minimum", "energy_eV": -0.23, "lengths_Å": {"H97–Cl104": 1.33, "Ge102–O98": 1.76, "H99–O96": 0.97, "O96–H97": 1.71, "Ge102–Cl104": 3.97, "O98–H99": 1.76}, "bonded_neighbours_Å": {"O96": "H99 0.97, Si72 1.63", "H97": "Cl104 1.33", "O98": "Si74 1.63, Ge102 1.76", "H99": "O96 0.97", "Ge102": "O98 1.76, Cl105 2.10, Cl106 2.11, Cl103 2.11", "Cl104": "H97 1.33"}, "bader_charges_e": {"O96": -1.46, "H97": 0.42, "O98": -1.47, "H99": 0.65, "Ge102": 2.13, "Cl104": -0.43}, "gap_eV": {"r²SCAN+rVV10": 5.17, "HSE06-D3(BJ)": 6.37}, "dipole_e_Å": -0.51}, {"state": "the surface after the step", "is": "a minimum", "lengths_Å": {"Ge102–O98": 1.76, "H99–O96": 0.97, "O98–H99": 1.77}, "bonded_neighbours_Å": {"O96": "H99 0.97, Si72 1.62", "O98": "Si74 1.63, Ge102 1.76", "H99": "O96 0.97", "Ge102": "O98 1.76, Cl105 2.10, Cl106 2.11, Cl103 2.11"}, "bader_charges_e": {"O96": -1.49, "O98": -1.47, "H99": 0.65, "Ge102": 2.13}, "gap_eV": {"r²SCAN+rVV10": 4.97, "HSE06-D3(BJ)": 6.27}, "band_edges_from_the_vacuum_eV": {"r²SCAN+rVV10": {"highest_filled": -8.12, "lowest_empty": -3.15}, "HSE06-D3(BJ)": {"highest_filled": -9.06, "lowest_empty": -2.79}}, "dipole_e_Å": -0.48}, {"state": "the leaving gas", "is": "a molecule of HCl", "lengths_Å": {"H97–Cl104": 1.28}, "bonded_neighbours_Å": {"H97": "Cl104 1.28", "Cl104": "H97 1.28"}, "bader_charges_e": {"H97": 0.29, "Cl104": -0.29}, "homo_lumo_gap_eV": {"r²SCAN+rVV10": 7.77, "HSE06-D3(BJ)": 8.29}}], "vibrations_at_its_top": {"method": "r²SCAN+rVV10, harmonic, with imaginary wavenumbers written as negative", "moving_atoms": "H3Cl4GeO2", "zero_point_energy_less_the_reactants_eV": -0.07, "wavenumbers_per_cm": [3773, 3105, 1525, 1427, 1210, 950, 810, 741, 729, 590, 563, 458, 392, 383, 341, 312, 244, 220, 204, 201, 187, 182, 131, 101, 77, 73, 42, 35, 28, -67]}, "positions_Å": {"the saddle": "Si72 8.24 6.38 14.73; Si74 7.36 1.82 14.77; O96 8.23 4.95 15.56; H97 9.00 4.70 16.13; O98 7.19 2.86 16.05; H99 7.55 3.88 15.79; Ge102 7.33 2.45 17.89; Cl103 8.29 0.61 18.34; Cl104 9.79 3.29 17.41; Cl105 7.21 4.18 19.12; Cl106 5.28 1.79 18.01", "the surface after the step": "Si72 8.26 6.37 14.71; Si74 7.39 1.83 14.82; O96 8.52 5.01 15.54; O98 7.17 2.78 16.13; H99 7.83 4.38 15.79; Ge102 6.23 2.42 17.58; Cl103 6.84 0.55 18.34; Cl105 6.67 3.98 18.91; Cl106 4.18 2.41 17.09"}}], "rates": {"about": "Rates are by transition-state theory, from each named method's energies on r²SCAN+rVV10's structures, with a value for each temperature. The spread is the range of the methods' logarithms. rev-vdW-DF2 and optB88-vdW are close kin, so their agreement shows little. Gases are ideal, with their translation, rigid rotation, symmetry number and spin. Calculated vibrations are r²SCAN+rVV10's harmonic ones, of the whole molecule and of the surface's light atoms that it engages. A small imaginary one counts as real, and any under 50 cm⁻¹ is raised to that. Every site is taken to cover 0.2 nm², to match the calculated one, to ignore its neighbours and to trap each molecule that strikes it while it's empty. Desorption follows from that by detailed balance. “At once” marks a constant over kT/h, about 10¹³ s⁻¹, where this theory fails and no spread is given. A reaction's rate is how fast an unreacted site is converted for good, if that were its only reaction. A product can fall back until its by-product leaves, or until a further step uses it up, which is assumed to take a second. Only the time that a site spends unreacted is counted, so a rate can exceed that step's. The rate includes the wait for a molecule, so it can't exceed the collisions, and methods that all reach that limit may still differ on the barrier. Tunnelling, other conformers and a weakly bound molecule's free gliding are left out, so the spread isn't the whole error. These are single steps on an ideal face, and not rates of growth.", "celsius": [150, 250, 350, 450], "gas_pressure_Pa": 10, "log10_collisions_with_a_site_per_second": [4.2, 4.2, 4.2, 4.1], "the_whole_molecule": {"vibrations": "calculated", "entropy_of_adsorption_J_per_mol_K_at_250_C_and_1_bar": -152, "desorption": {"log10_prefactor_per_second_at_250_C": 15.9, "arrhenius_activation_energy_eV_at_250_C": {"r²SCAN+rVV10": 0.5, "rev-vdW-DF2": 0.45, "optB88-vdW": 0.7, "HSE06-D3(BJ)": 0.66, "ωB97M-V": 0.53}, "log10_rate_constant_per_second": {"r²SCAN+rVV10": [10.0, 11.1, 11.9, 12.4], "rev-vdW-DF2": [10.6, 11.6, 12.3, 12.8], "optB88-vdW": [7.6, 9.2, 10.3, 11.0], "HSE06-D3(BJ)": [8.0, 9.6, 10.6, 11.3], "ωB97M-V": [9.6, 10.9, 11.7, 12.2], "spread": [3.0, 2.4, 2.0, 1.8]}}, "log10_share_of_sites_taken_if_it_did_not_react": {"r²SCAN+rVV10": [-5.7, -6.9, -7.7, -8.3], "rev-vdW-DF2": [-6.4, -7.4, -8.2, -8.7], "optB88-vdW": [-3.4, -5.0, -6.1, -6.9], "HSE06-D3(BJ)": [-3.8, -5.4, -6.4, -7.2], "ωB97M-V": [-5.4, -6.7, -7.5, -8.1], "spread": [3.0, 2.4, 2.1, 1.8]}}, "reactions": [{"equation": "O–H* + GeCl₄ → O–GeCl₃* + HCl", "vibrations": "calculated", "over_its_transition_state_from_the_bound_molecule": {"log10_prefactor_per_second_at_250_C": 11.5, "arrhenius_activation_energy_eV_at_250_C": {"r²SCAN+rVV10": 0.88, "rev-vdW-DF2": 0.92, "optB88-vdW": 1.05, "HSE06-D3(BJ)": 1.08, "ωB97M-V": 1.03}, "log10_rate_constant_per_second": {"r²SCAN+rVV10": [1.0, 3.1, 4.4, 5.4], "rev-vdW-DF2": [0.5, 2.6, 4.1, 5.1], "optB88-vdW": [-1.0, 1.4, 3.0, 4.2], "HSE06-D3(BJ)": [-1.3, 1.1, 2.8, 4.0], "ωB97M-V": [-0.8, 1.6, 3.2, 4.3], "spread": [2.3, 2.0, 1.6, 1.4]}}, "log10_reverse_rate_constant_per_second": {"r²SCAN+rVV10": [4.6, 5.9, 6.8, 7.4], "rev-vdW-DF2": [4.8, 6.1, 7.0, 7.6], "optB88-vdW": [4.3, 5.7, 6.6, 7.3], "HSE06-D3(BJ)": [3.9, 5.4, 6.4, 7.1], "ωB97M-V": [3.1, 4.7, 5.8, 6.6], "spread": [1.7, 1.4, 1.2, 1.0]}, "desorption_of_its_by_product": {"log10_prefactor_per_second_at_250_C": 15.3, "arrhenius_activation_energy_eV_at_250_C": {"r²SCAN+rVV10": 0.31, "rev-vdW-DF2": 0.24, "optB88-vdW": 0.3, "HSE06-D3(BJ)": 0.28, "ωB97M-V": 0.24}, "log10_rate_constant_per_second": {"r²SCAN+rVV10": [11.6, 12.3, 12.8, 13.1], "rev-vdW-DF2": [12.4, 12.9, "at once", "at once"], "optB88-vdW": [11.7, 12.4, 12.8, 13.2], "HSE06-D3(BJ)": [11.9, 12.5, 13.0, "at once"], "ωB97M-V": [12.4, 13.0, "at once", "at once"], "spread": [0.8, 0.7, null, null]}}, "log10_chance_that_a_colliding_molecule_reacts_before_it_leaves": {"r²SCAN+rVV10": [-8.9, -8.1, -7.5, -7.0], "rev-vdW-DF2": [-10.1, -9.0, -8.3, -7.7], "optB88-vdW": [-8.6, -7.8, -7.2, -6.8], "HSE06-D3(BJ)": [-9.4, -8.4, -7.8, -7.3], "ωB97M-V": [-10.4, -9.3, -8.5, -7.9], "spread": [1.8, 1.5, 1.3, 1.1]}, "log10_rate_per_site_per_second": {"r²SCAN+rVV10": [-4.7, -3.9, -3.3, -2.9], "rev-vdW-DF2": [-5.8, -4.8, -4.1, -3.6], "optB88-vdW": [-4.3, -3.6, -3.1, -2.7], "HSE06-D3(BJ)": [-5.1, -4.2, -3.6, -3.1], "ωB97M-V": [-6.2, -5.1, -4.3, -3.8], "spread": [1.9, 1.5, 1.2, 1.1]}}]}, "run_times": ["placing of the adsorbate's starts, by geometry alone: 2 s on 4 vCPUs (AMD EPYC).", "relaxations with a learned potential, and not DFT, 2 runs (106 atoms): 2 to 36 s each on one shared H100.", "anneals by molecular dynamics, and relaxations with a learned potential, and not DFT, 2 runs (104 to 106 atoms): 25 to 46 s each on one shared H100.", "search for poses with the learned potential PET-MAD-S 1.6.0 and D3 (106 atoms): 1,288 s on 16 vCPUs (AMD EPYC).", "r²SCAN+rVV10 relaxation, with the learned potential PET-MAD choosing the steps, 13 runs (101 to 106 atoms): 42 to 165 s each on 16 vCPUs (AMD EPYC, Intel Xeon).", "r²SCAN+rVV10 single point, with a search for lower electronic states, 11 runs (101 to 106 atoms): 39 to 120 s each on 16 vCPUs (AMD EPYC, Intel Xeon).", "r²SCAN+rVV10 relaxation of a molecule in the DFT code, with the learned potential PET-MAD choosing the steps, 2 runs (2 to 5 atoms): 30 to 48 s each on 8 vCPUs (Intel Xeon).", "r²SCAN+rVV10 single point of a molecule in the DFT code, with a search for lower electronic states, 2 runs (2 to 5 atoms): 27 to 33 s each on 8 vCPUs (Intel Xeon).", "search for the step's paths with the learned potential PET-MAD and D3(BJ) (106 atoms): 5,100 s on 16 vCPUs (AMD EPYC).", "first guesses at the step's saddles with the learned potential PET-MAD and D3(BJ) (106 atoms): 282 s on 16 vCPUs (Intel Xeon).", "searches for saddles and their ends with a learned potential, and not DFT, 3 runs (106 atoms): 39 to 241 s each on one shared H100.", "turning groups about their bonds, with no energies: 4 s on 4 vCPUs (AMD EPYC).", "checks of the proposed structures with the learned potential PET-MAD and D3(BJ) (106 atoms): 1,185 s on 8 vCPUs (AMD EPYC).", "r²SCAN+rVV10 search for saddles and their ends in the DFT code, with the learned potential PET-MAD choosing the steps (106 atoms): 808 s on 32 vCPUs (Intel Xeon).", "rev-vdW-DF2 single point of a molecule in the DFT code, with a search for lower electronic states, 2 runs (2 to 5 atoms): 31 to 48 s each on 8 vCPUs (Intel Xeon).", "optB88-vdW single point of a molecule in the DFT code, with a search for lower electronic states, 2 runs (2 to 5 atoms): 20 to 30 s each on 8 vCPUs (AMD EPYC, Intel Xeon).", "HSE06-D3(BJ) single point of a molecule in the DFT code, with a search for lower electronic states, 2 runs (2 to 5 atoms): 26 to 31 s each on 8 vCPUs (AMD EPYC, Intel Xeon).", "ωB97M-V single point of a molecule in the DFT code, with a search for lower electronic states, 2 runs (2 to 5 atoms): 88 to 297 s each on 8 vCPUs (Intel Xeon).", "rev-vdW-DF2 single point, with a search for lower electronic states, 3 runs (101 to 106 atoms): 26 to 36 s each on 16 vCPUs (AMD EPYC, Intel Xeon).", "optB88-vdW single point, with a search for lower electronic states, 3 runs (101 to 106 atoms): 28 to 44 s each on 16 vCPUs (AMD EPYC, Intel Xeon).", "HSE06-D3(BJ) single point, with a search for lower electronic states (101 atoms): 13 s on one H200.", "ωB97M-V single point, with a search for lower electronic states (101 atoms): 24 s on one H200.", "rev-vdW-DF2 single points on 4 structures in the DFT code, with a search for lower electronic states (106 atoms): 211 s on 16 vCPUs (Intel Xeon).", "optB88-vdW single points on 4 structures in the DFT code, with a search for lower electronic states (106 atoms): 223 s on 16 vCPUs (Intel Xeon).", "HSE06-D3(BJ) single points on 4 structures in the DFT code, with a search for lower electronic states (106 atoms): 535 s on 16 vCPUs (AMD EPYC).", "ωB97M-V single points on 4 structures in the DFT code, with a search for lower electronic states (106 atoms): 3,715 s on 16 vCPUs (Intel Xeon).", "r²SCAN+rVV10 force constants by finite differences in the DFT code, 6 runs (101 to 106 atoms): 174 to 1,571 s each on 16 vCPUs (AMD EPYC, Intel Xeon).", "r²SCAN+rVV10 force constants by finite differences in the DFT code, 2 runs (2 to 5 atoms): 134 to 491 s each on 8 vCPUs (Intel Xeon).", "HSE06-D3(BJ) single point, with a search for lower electronic states, 2 runs (101 to 106 atoms): 329 to 1,497 s each on 16 vCPUs (Intel Xeon).", "ωB97M-V single point, with a search for lower electronic states, 2 runs (101 to 106 atoms): 882 to 939 s each on 16 vCPUs (Intel Xeon).", "single points of a molecule or a capped cluster in HSE06-D3(BJ), ωB97M-V, r²SCAN+rVV10, in a triple-zeta basis, in the DFT code, 7 runs (2 to 17 atoms): 13 to 81 s each on 8 vCPUs (Intel Xeon).", "CCSD(T) of a molecule or a capped cluster in a triple-zeta basis, with MP2 in a quadruple-zeta one, in the DFT code, 2 runs (2 to 12 atoms): 16 to 76 s each on 8 vCPUs (Intel Xeon).", "CCSD(T) of a molecule or a capped cluster in a triple-zeta basis, with MP2 in a quadruple-zeta one, in the DFT code, 2 runs (5 to 15 atoms): 15 to 61 s each on 16 vCPUs (AMD EPYC).", "CCSD(T) of a molecule or a capped cluster in a triple-zeta basis, with MP2 in a quadruple-zeta one, in the DFT code, 3 runs (17 atoms): 52 to 124 s each on 32 vCPUs (Intel Xeon).", "r²SCAN+rVV10 search for saddles and their ends in the DFT code, with the learned potential PET-MAD choosing the steps (106 atoms): 1,693 s on 16 vCPUs (Intel Xeon)."]}